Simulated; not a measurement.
{"formula": "Y3PdO6", "space_group": "R-3", "property": "refractive index and optical absorption", "method": {"name": "r²SCAN by independent particles, moved to HSE06's gap, without excitons, local fields, phonons or spin–orbit coupling", "program": "dft", "known_error": "We have no test on magnets, and in our tests on 54 other crystals with direct gaps over 1.2 eV, it missed the refractive index measured below the gap by 3% on average."}, "notes": ["The onsets share the error of HSE06's gap. In our one test on a magnet of a 4d or 5d metal HSE06's gap was about 2 eV wider than the measured one, and in 44 magnetic insulators of 3d metals it missed by 0.7 eV on average.", "The remaining notes are on the crystal's structure and ground state.", "r²SCAN can choose the wrong magnetic order, or give one to a crystal that really has none."], "caution": "Some of these results are doubtful; see the notes after them.", "values": {"refractive_index_at_long_wavelengths": 2.1, "electronic_permittivity": 4.42, "refractive_index_at_589_nm": 2.22, "refractive_index_at_589_nm_by_polarisation": {"across c": 2.23, "along c": 2.2}, "birefringence_at_long_wavelengths": 0.001, "birefringence_at_589_nm": 0.027, "abbe_number": null, "onset_of_direct_absorption_at_1_per_μm_eV": 2.45, "onset_above_band_gap_eV": 0.0, "onset_of_direct_absorption_at_10_per_μm_eV": 2.61, "direct_absorption_at_589_nm_per_μm": 0, "efficiency_of_an_ideal_solar_cell_0.5_μm_thick_by_direct_absorption_percent": 8.2}, "structure": {"cell": {"a": 9.504, "c": 10.855}, "sites": [["Y", "18f", 0.044, 0.268, 0.2044], ["Pd", "3a", 0, 0, 0], ["Pd", "3b", 0, 0, 0.5], ["O", "18f", 0.0286, 0.2272, 0.4039], ["O", "18f", 0.0291, 0.1804, 0.8845]], "relaxed_in": "r²SCAN", "starting_structure": "a calculated one from the Alexandria database"}, "ground_state": {"method": "r²SCAN", "program": "dft", "energy_above_hull_meV_per_atom": 87, "magnetic_order": "antiferromagnetic", "kind_of_order_is_decided_in_this_method": false}, "notes_on_the_results": {"notes": ["Every transition is moved up by 1.23 eV, which makes the least direct gap 2.45 eV, as in HSE06. That is also its band gap.", "The transition across r²SCAN's least direct gap is weak: its Kane energy 2|p|²/m is 0.02 eV, as a mean over polarisations (0.03 across c and 0.01 along c). That is summed over the 2 transitions within about 0.03 eV of the lowest. The first transition at that point whose mean Kane energy is 1 eV or more lies 2.36 eV higher.", "The polarisations' onsets lie close together: their spread, from where one reaches 1 per μm to where all do, is 0.01 eV.", "Up to 9 eV, the mean ε₂, smoothed by 0.1 eV, has peaks of 1.1 at 2.6 eV, 0.45 at 3.3 eV, 4.8 at 4.7 eV and 5.0 at 6.8 eV.", "The mean index rises by 0.0691 from 656 to 486 nm, for an Abbe number of 17.7, which doesn't count, since the crystal absorbs at or near those wavelengths.", "Sunlight (AM1.5G) offers 6.8 mA/cm² above the band gap of 2.45 eV, of which a film 500 nm thick on a mirror, with no reflection at its front, absorbs 4.2. With only the radiative loss of a perfect absorber with that gap, a film's efficiency would be 8.2%. That is as uncertain as the absorption near the edge.", "The shift exceeds the gap that it corrects, so the strength of the absorption near the edge is uncertain. Where that absorption is strong, the index is uncertain too, even at long wavelengths. In a magnet one shift for all transitions is crude, and those within an ion's own shell, which colour many such crystals, are missing.", "The remaining notes are on the crystal's structure and ground state.", "The magnetic order is undecided, since the lowest states are too close to rank with confidence.", "The gap depends on the order: in r²SCAN and on the same k-points, another state, with a net moment of 1.0 μB per formula unit, has a gap that is 0.08 eV narrower.", "Without a U, the gap in r²SCAN of a compound with moments on an open d shell can be several times too narrow."]}, "run_times": {"this_property": ["HSE06 single point with band energies (40 atoms, 16 k-points, bands at 2 k-points, spin-polarised): 69 s on 32 vCPUs (AMD EPYC).", "r²SCAN single point with independent-particle optics (40 atoms, 4×4×4 k-mesh, 375 bands, k·p interpolation between the k-points, spin-polarised): 2.3 min on 16 vCPUs (AMD EPYC).", "r²SCAN single point with independent-particle optics (40 atoms, 4×4×4 k-mesh, 1 k-point for the optics, 131 empty bands, spin-polarised): 45 s on 16 vCPUs (AMD EPYC).", "Together these used 85 vCPU-minutes."]}}